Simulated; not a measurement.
{"formula": "CaZnSbF", "space_group": "P4/nmm", "property": "surface energy and band edges", "of": {"face": "(1 0 0)", "termination": "CaZnSbF, with CaZnSbF at 2.08 Å beneath it as cut"}, "method": {"name": "r²SCAN on a slab, with HSE06 for the band edges that are marked so", "program": "dft", "known_error": "In our tests on ten faces, ionisation energies were on average 0.4 eV off in HSE06 and 0.8 in r²SCAN, and up to 1.1 and 1.7 too low (MgO), and seven faces' affinities 0.3 and 0.4 eV off on average, and up to 0.9 and 1.2; the surface energy is untested."}, "notes": ["The band edges are the crystal's own, and leave out the face's states in the gap.", "The cut breaks 10.4 Ca–Sb (3.39 Å), 5.2 Ca–F (2.39 Å) and 5.2 Zn–Sb (2.71 Å) bonds per nm², besides 5.2 Zn–Zn (2.94 Å) contacts, for the two new faces together.", "The slab is bare and stoichiometric. A learned potential (PET-OMat) chose its cut and starting positions, from which r²SCAN relaxed it, with its middle held. A reconstruction may have been missed.", "The remaining notes are on the crystal's structure and ground state.", "With spin–orbit coupling a gap in r²SCAN is usually too narrow, so it needn't be nearer the real one than the gap without."], "caution": "The crystal's structure or ground state is in some doubt; see the notes after the results.", "values": {"surface_energy_J_per_m2": 0.57, "ionisation_energy_eV": 3.6, "electron_affinity_eV": 3.06, "ionisation_energy_hse06_eV": 3.73, "electron_affinity_hse06_eV": 2.81, "gap_at_face_eV": 0.16, "filled_surface_states_above_valence_top_eV": 0.39, "tensile_surface_stress_averaged_over_directions_N_per_m": -0.6, "outer_atoms_move_out_from_slab_middle_A": {"Ca": -0.39, "Zn": -0.2, "Sb": 0.25, "F": -0.37}}, "structure": {"origin_choice": 2, "cell": {"a": 4.162, "c": 9.204}, "sites": [["Ca", "2c", 0.25, 0.25, 0.3717], ["Zn", "2a", 0.75, 0.25, 0], ["Sb", "2c", 0.25, 0.25, 0.812], ["F", "2b", 0.75, 0.25, 0.5]], "relaxed_in": "r²SCAN", "starting_structure": "a calculated one from the Alexandria database", "slab": {"atoms": 40, "thickness_A": 20.8, "surface_cell": {"a": 4.16, "b": 9.2, "gamma": 90.0}}}, "ground_state": {"method": "r²SCAN", "program": "dft", "energy_above_hull_meV_per_atom": 44, "magnetic_order": "none"}, "notes_on_the_results": {"notes": ["The values leave out spin–orbit coupling, which takes the crystal's gap from 0.54 to 0.37 eV, and can move both band edges.", "The remaining notes are on the crystal's structure and ground state.", "Without spin–orbit coupling, a narrow gap in r²SCAN of a compound of Sb, Te, Hg or Tl can be too wide as well as too narrow."]}, "run_times": {"this_property": ["The learned potential PET-OMat, first guess at the structure, which DFT may not use (8 atoms): 8 s on 4 vCPUs (Intel Xeon).", "The learned potential PET-OMat, screening and relaxations of candidate slabs, 3 runs (at most 128 atoms): from 40 s (1 face) to 3.8 min (12 faces) on 16 vCPUs (AMD EPYC), summing to 5.2 min.", "r²SCAN relaxation in a fixed cell, 8 runs (cell with vacuum): from 13 s (24 atoms, 18 k-points, 6 steps) to 47 s (40 atoms, 18 k-points, 6 steps) on 16 vCPUs, summing to 4.4 min.", "r²SCAN single point, 8 runs (cell with vacuum): from 9 s (24 atoms, 21 k-points) to 49 s (40 atoms, 21 k-points) on 16 vCPUs, summing to 3.1 min.", "r²SCAN single point, 7 runs: from 12 s (8 atoms, 189 k-points) to 49 s (32 atoms, 8 k-points, cell with vacuum) on 4 vCPUs (Intel Xeon), summing to 2.9 min.", "r²SCAN single point with band energies, 4 runs (bands at 21 k-points, cell with vacuum): from 61 s (40 atoms, 21 k-points) to 1.7 min (40 atoms, 28 k-points) on 16 vCPUs (Intel Xeon), summing to 4.8 min.", "r²SCAN single point with band energies, 2 runs (8 atoms, bands at 1 k-point): 6 s (147 k-points) and 7 s (128 k-points) on 4 vCPUs (Intel Xeon).", "HSE06 single point with band energies (8 atoms, 147 k-points, bands at 1 k-point): 29 s on 16 vCPUs (Intel Xeon).", "HSE06 single point, 4 runs (8 k-points, cell with vacuum): from 30 s (24 atoms) to 3.1 min (32 atoms) on 16 vCPUs, summing to 6.2 min.", "Together these used 6.7 vCPU-hours.", "These runs were for 4 cuts of its faces together."]}}